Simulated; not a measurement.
{"formula": "GaTi4S8", "space_group": "F-43m", "property": "altermagnetism and spin splitting", "method": {"name": "r²SCAN", "program": "dft", "known_error": "Its classing of a given order agreed with a second analysis for all 137 antiferromagnets in our tests, so it is as sure as the calculated order and structure."}, "notes": ["In the calculated order, spins are parallel out to 3.19 Å, and opposed in 2/3 of the Ti–Ti pairs at 3.88 Å. The real crystal's pattern can be another.", "The remaining notes are on the crystal's structure and ground state.", "Without a U, r²SCAN can turn an insulating sulfide or selenide with moments into a metal, as r²SCAN did GaV₄S₈ in our tests, though most such metals had no gap in HSE06 either.", "r²SCAN can give a metal moments that are too large, or that the real one lacks, and can choose the wrong order."], "structure": {"cell": {"a": 9.998}, "sites": [["Ga", "4a", 0, 0, 0], ["Ti", "16e", 0.3873, 0.3873, 0.3873], ["S", "16e", 0.1324, 0.1324, 0.1324], ["S", "16e", 0.6241, 0.6241, 0.6241]], "relaxed_in": "r²SCAN", "starting_structure": "a calculated one from the Materials Project"}, "values": {"is_altermagnet": false, "largest_spin_moment_within_a_sphere_μB": 0.47, "best_other_order_less_best_altermagnet_meV_per_magnetic_atom": -41}, "ground_state": {"method": "r²SCAN", "program": "dft", "energy_above_hull_meV_per_atom": 0, "magnetic_order": "antiferromagnetic"}, "notes_on_the_results": {"notes": ["It isn't an altermagnet, since a translation takes one spin's atoms to the other's, which makes the two spins' bands the same at every k-point. Of the orders that were searched, the best altermagnet lies 41 meV per Ti higher. That compares the best order of each sort on the structure and k-points of the search's rougher runs, and so leaves out what each gains by relaxing."]}}